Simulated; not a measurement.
{"formula": "CaFe2B6", "space_group": "Immm", "property": "Bader charges", "method": {"name": "r²SCAN, with Bader's analysis of the density", "program": "our DFT code", "known_error": "In our tests on over 100 crystals, our DFT code's and VASP's mean charges of an element differed by 0.01 e in the median, and by about 0.3 e at most, in perchlorates, where our DFT code's match a calculation with all the electrons."}, "notes": ["Sites are numbered by element in the order of the structure's list, and are given only where an element's atoms differ by 0.05 e or more.", "A Bader charge is not an oxidation state: in a salt it's usually smaller, and in an alloy it also counts how the atoms share the space.", "Our own script averages the atoms' charges, and gives any maximum of the density on a bond between two like atoms of a non-metal or metalloid to those atoms.", "Electrons between the atoms, as in an electride, count as an atom's unless the density has a maximum there.", "The remaining notes are on the crystal's structure and ground state.", "r²SCAN puts the magnetic metals Cr, Fe and Co too low in energy beside many of their compounds, so one that has been made can seem unstable, most of all where that element is among its competing phases.", "r²SCAN can give a metal moments that are too large, or that the real one lacks, and can choose the wrong order."], "caution": "The crystal's structure or ground state is in some doubt; see the notes after the results.", "structure": {"cell": {"a": 3.04, "b": 6.394, "c": 8.238}, "sites": [["Ca", "2a", 0, 0, 0], ["Fe", "4j", 0.5, 0, 0.342], ["B", "4h", 0, 0.1393, 0.5], ["B", "8l", 0, 0.2363, 0.3046]], "relaxed_in": "r²SCAN", "starting_structure": "a calculated one from the Open Quantum Materials Database"}, "values": {"mean_charges_e": {"Ca": 1.37, "Fe": 0.53, "B": -0.4}, "charges_of_unlike_sites_e": {"B1": -0.45, "B2": -0.38}, "mean_basin_volumes_Å3": {"Ca": 11.3, "Fe": 9.2, "B": 8.4}}, "ground_state": {"method": "r²SCAN", "program": "our DFT code", "energy_above_hull_meV_per_atom": 43, "magnetic_order": "antiferromagnetic"}, "notes_on_the_results": {"notes": ["The remaining notes are on the crystal's structure and ground state.", "In its magnetic order, a distortion strains the crystal by up to 0.3% and shifts atoms by up to 0.02 Å, which is averaged out in the structure that is given."]}, "run_times": {"this_property": ["Our DFT code, r²SCAN single point with Bader charges (18 atoms, 576 k-points, spin-polarised): 33 s on 16 vCPUs (AMD EPYC)."]}}